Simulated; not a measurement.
{"material": "Mo3Al2C", "space_group": "P4_132 (213)", "method": "Plane-wave PAW DFT in our DFT code, on a perfect, fully ordered crystal, which may really be disordered, or stable only at another pressure or temperature. The main method, r²SCAN, relaxed it at 0 K within its space group, and searched its primitive cell for a lower electronic or magnetic state. Its Fermi surface is in r²SCAN, PBEsol, LAK (the meta-GGA of Lebeda, Aschebrock and Kümmel), HSE06 and r²SCAN with spin–orbit coupling, all from that structure and any moments, with no further search. Spin–orbit coupling is left out unless it's named. The interpolated bands were cut into sheets at a row of energies, for a thermal mean at 295 K, and Chambers's formula was summed over the electrons' semiclassical orbits on them, without magnetic breakdown. Except in any section on phonons, the scattering isn't calculated. Every state is assumed to have either the same mean free path λ or the same relaxation time, whose size then cancels from the weak-field Hall coefficient. In PBEsol and r²SCAN with spin–orbit coupling the sheets are the program's coarser ones, since the run with the usual ones failed. The Hall tensors for assumed scattering in PBEsol and r²SCAN with spin–orbit coupling, at 295 K, and any bands' parts of them, come instead from further runs, in which our own code summed the weak-field limit of Chambers's formula over the sheets' triangles, with no orbits. Those sheets were cut at the usual accuracy.", "definitions": "The Hall tensor R is that of E = (R B) × J, and is negative for electrons. Its mean is a third of its trace. The Hall density is 1/|eR|, from that mean, and counts the carriers only for a single round pocket. ρλ is the resistivity times an equal path, and its mean is that of the mean conductivity. The Hall mobility is the size of the mean R over the mean resistivity, so in an anisotropic metal it mixes directions. It's left out where the anisotropy is extreme, or puts it above the mobility for every choice of axes. The ballistic conductance is per area of the named plane. x lies along a, y in the plane of a and b, and z at right angles to both.", "tests": "Our tests, as shares of a Hall tensor's largest component (or of 0.5e-10 m³/C, if that is more), for assumed scattering: in the main method, finer meshes and sheets moved about 4,000 metals' tensors at 0 K by a median 0.3%, about one in 100 by over 10%, and the worst by 56%. Our own sum over the triangles stands in for the orbits where the usual sheets failed, where ρλ differs over tenfold between directions, or where the tensors at 0 and 295 K lie very far apart. In PBEsol, VASP with BoltzTraP2 repeated 131 cells of up to 8 atoms within a median 2.5% for equal paths and 5% for equal times, though a tenth were over about 20% off, and the worst 73%. The finer settings moved the mean transverse magnetoresistance at 100 T nm by a median 0.3% of itself and up to 20%, where it's over 0.001%. HSE06's k-mesh is twice as coarse as the others', and neither it nor the phonons' meshes were tested.", "lab_check": "Our Hall coefficients missed their lab check, which was fixed beforehand for equal paths. In 15 nonmagnetic compounds at room temperature, two of them silicides and none an aluminide, the main method's differed from the measured ones by a median 59%, with one sign wrong, and 5 of 14 elements' signs were wrong too. For equal times the compounds' differed by 57%, with no sign wrong. With the phonons' own scattering they differed by 39%, with no sign wrong, in the 14 that gave a value. Most of the measurements are of films or were read off figures, and three doubtful ones were left out. Other studies of three of our worst misses, which we looked for only afterwards, differ from those used by up to tenfold and lie nearer to ours, so these figures may overstate our errors up to twofold.", "series": ["Crystals in P4_132 with 8 Al, 4 C and 12 X in the primitive cell: Hall coefficients"], "doubts": ["Some of these results are doubtful; see the notes after them."], "with_the_phonons'_scattering": "Its phonons weren't calculated, so its stability is unchecked too.", "Hall_coefficient_at_295_K_for_assumed_scattering_1e-10_m3_C": {"r²SCAN": {"equal_mean_free_paths": 8.86, "equal_relaxation_times": 12.5}, "PBEsol": {"equal_mean_free_paths": 7.74, "equal_relaxation_times": 12.4}, "LAK": {"equal_mean_free_paths": 9.78, "equal_relaxation_times": 12.6}, "HSE06": {"equal_mean_free_paths": 10.1, "equal_relaxation_times": 11.7}, "r²SCAN with spin–orbit coupling": {"equal_mean_free_paths": 7.2, "equal_relaxation_times": 10.6}}, "its_mean_for_equal_paths": {"sign": "All 5 methods with a value have it positive, though they share that assumption.", "range_across_methods_1e-10_m3_C": 2.9, "as_percent_of_their_mean_size": 33.0}, "from_that_mean": {"r²SCAN": {"sign": "as of holes", "Hall_density_1e22_per_cm3": 0.704, "Hall_density_per_atom": 0.0944, "Hall_mobility_for_each_nm_of_path_cm2_V_s": 3.72}, "PBEsol": {"sign": "as of holes", "Hall_density_1e22_per_cm3": 0.807, "Hall_density_per_atom": 0.108, "Hall_mobility_for_each_nm_of_path_cm2_V_s": 3.3}, "LAK": {"sign": "as of holes", "Hall_density_1e22_per_cm3": 0.638, "Hall_density_per_atom": 0.0856, "Hall_mobility_for_each_nm_of_path_cm2_V_s": 4.07}, "HSE06": {"sign": "as of holes", "Hall_density_1e22_per_cm3": 0.615, "Hall_density_per_atom": 0.0825, "Hall_mobility_for_each_nm_of_path_cm2_V_s": 4.35}, "r²SCAN with spin–orbit coupling": {"sign": "as of holes", "Hall_density_1e22_per_cm3": 0.867, "Hall_density_per_atom": 0.116, "Hall_mobility_for_each_nm_of_path_cm2_V_s": 2.94}}, "by_band_in_r²SCAN_for_equal_paths": {"about": "The bands near the Fermi level, upwards in energy, but for those with next to no part. Two that a screw axis sticks together on a face of the zone count as one.", "bands": [{"percent_of_the_conductivity": 0.0, "part_of_the_mean_Hall_coefficient_1e-10_m3_C": 0.011}, {"percent_of_the_conductivity": 64.3, "part_of_the_mean_Hall_coefficient_1e-10_m3_C": 15.7}, {"percent_of_the_conductivity": 35.7, "part_of_the_mean_Hall_coefficient_1e-10_m3_C": -6.79}, {"percent_of_the_conductivity": 0.0, "part_of_the_mean_Hall_coefficient_1e-10_m3_C": -0.017}]}, "magnetoresistance": {"about": "The rise of the resistivity in a field, in % and to no finer than 0.001, for equal paths. It depends only on the field times the path. A mean is over fields and currents along x, y and z. These values have no lab check.", "transverse_mean": {"r²SCAN": {"100 T nm": 4.1, "1000 T nm": 100.0}, "PBEsol": {"100 T nm": 4.2, "1000 T nm": 100.0}, "LAK": {"100 T nm": 4.0, "1000 T nm": 96.0}, "HSE06": {"100 T nm": 3.8, "1000 T nm": 89.0}, "r²SCAN with spin–orbit coupling": {"100 T nm": 4.9, "1000 T nm": 110.0}}, "longitudinal_mean": {"r²SCAN": {"100 T nm": 1.9, "1000 T nm": 27.0}, "PBEsol": {"100 T nm": 1.7, "1000 T nm": 24.0}, "LAK": {"100 T nm": 2.0, "1000 T nm": 29.0}, "HSE06": {"100 T nm": 2.1, "1000 T nm": 30.0}, "r²SCAN with spin–orbit coupling": {"100 T nm": 2.1, "1000 T nm": 27.0}}}, "Fermi_surface": {"r²SCAN": {"rho_lambda_1e-16_ohm_m2": 23.9, "mean_speed_1e5_m_s": 2.24, "ballistic_conductance_1e15_S_m2": {"(001)": 0.322, "(110)": 0.308, "(111)": 0.313}}, "PBEsol": {"rho_lambda_1e-16_ohm_m2": 23.5, "mean_speed_1e5_m_s": 2.08, "ballistic_conductance_1e15_S_m2": {"(001)": 0.327, "(110)": 0.314, "(111)": 0.317}}, "LAK": {"rho_lambda_1e-16_ohm_m2": 24.0, "mean_speed_1e5_m_s": 2.29, "ballistic_conductance_1e15_S_m2": {"(001)": 0.32, "(110)": 0.306, "(111)": 0.311}}, "HSE06": {"rho_lambda_1e-16_ohm_m2": 23.3, "mean_speed_1e5_m_s": 2.66, "ballistic_conductance_1e15_S_m2": {"(001)": 0.328, "(110)": 0.315, "(111)": 0.321}}, "r²SCAN with spin–orbit coupling": {"rho_lambda_1e-16_ohm_m2": 24.5, "mean_speed_1e5_m_s": 2.16, "ballistic_conductance_1e15_S_m2": {"(001)": 0.314, "(110)": 0.3, "(111)": 0.304}}}, "at_0_K": {"Hall_coefficient_1e-10_m3_C": {"r²SCAN": {"equal_mean_free_paths": 26.5, "equal_relaxation_times": 22.1}}, "largest_change_of_a_component_with_finer_meshes_and_sheets_in_r²SCAN": {"equal_mean_free_paths": {"1e-10_m3_C": 0.074, "percent_of_the_largest_component": 0.3}, "equal_relaxation_times": {"1e-10_m3_C": 0.062, "percent_of_the_largest_component": 0.3}}}, "copper_calculated_likewise": {"Hall_coefficient_at_295_K_1e-10_m3_C": {"with_the_phonons'_scattering": {"r²SCAN": -0.399, "PBEsol": -0.389, "RPBE": -0.477}, "equal_mean_free_paths": {"r²SCAN": -0.357, "PBEsol": -0.358, "LAK": -0.35, "HSE06": -0.375}, "equal_relaxation_times": {"r²SCAN": -0.452, "PBEsol": -0.453, "LAK": -0.444, "HSE06": -0.472}}, "transverse_magnetoresistance_at_100_T_nm_percent": {"r²SCAN": 0.027, "PBEsol": 0.027, "LAK": 0.027, "HSE06": 0.028}}, "structure_in_r²SCAN": {"conventional_cell": {"lengths_A": [6.853, 6.853, 6.853], "angles_deg": [90.0, 90.0, 90.0]}, "primitive_vectors_A": [[6.853, 0.0, 0.0], [0.0, 6.853, 0.0], [0.0, 0.0, 6.853]], "fractional_sites": [["Mo", 0.125, 0.2016, 0.4516], ["Mo", 0.375, 0.7984, 0.9516], ["Mo", 0.875, 0.7016, 0.0484], ["Mo", 0.625, 0.2984, 0.5484], ["Mo", 0.4516, 0.125, 0.2016], ["Mo", 0.9516, 0.375, 0.7984], ["Mo", 0.0484, 0.875, 0.7016], ["Mo", 0.5484, 0.625, 0.2984], ["Mo", 0.2016, 0.4516, 0.125], ["Mo", 0.7984, 0.9516, 0.375], ["Mo", 0.7016, 0.0484, 0.875], ["Mo", 0.2984, 0.5484, 0.625], ["Al", 0.0668, 0.0668, 0.0668], ["Al", 0.4332, 0.9332, 0.5668], ["Al", 0.9332, 0.5668, 0.4332], ["Al", 0.5668, 0.4332, 0.9332], ["Al", 0.8168, 0.3168, 0.1832], ["Al", 0.6832, 0.6832, 0.6832], ["Al", 0.3168, 0.1832, 0.8168], ["Al", 0.1832, 0.8168, 0.3168], ["C", 0.375, 0.375, 0.375], ["C", 0.125, 0.625, 0.875], ["C", 0.625, 0.875, 0.125], ["C", 0.875, 0.125, 0.625]]}, "notes_on_the_results": {"doubts": ["In HSE06 the program warned of a possible lower state, with a gap or unpaired spins, though true metals can get that warning too. None was searched for."]}, "run_times": ["r²SCAN relaxation of the crystal, with a search for lower electronic states, in our DFT code (24 atoms): 433 s on 32 vCPUs (Intel Xeon).", "r²SCAN Fermi sheets at 295 K, with their orbits in a magnetic field, in our DFT code (24 atoms): 737 s on 16 vCPUs (Intel Xeon).", "r²SCAN Fermi sheets at 0 K, with their orbits in a magnetic field, in our DFT code, 2 runs (24 atoms): 20 to 106 s each on 16 vCPUs (AMD EPYC 9R45, Intel Xeon).", "PBEsol Fermi sheets at 295 K, with their orbits in a magnetic field, in our DFT code, in which at least one calculation stopped for want of memory: 133 s on 16 vCPUs (Intel Xeon).", "PBEsol Fermi sheets at 295 K, with their orbits in a magnetic field, in our DFT code (24 atoms): 41 s on 16 vCPUs (AMD EPYC 9755).", "LAK Fermi sheets at 295 K, with their orbits in a magnetic field, in our DFT code (24 atoms): 167 s on 16 vCPUs (AMD EPYC).", "HSE06 Fermi sheets at 295 K, with their orbits in a magnetic field, in our DFT code (24 atoms): 316 s on 16 vCPUs (AMD EPYC).", "r²SCAN with spin–orbit coupling Fermi sheets at 295 K, with their orbits in a magnetic field, in our DFT code, in which at least one calculation stopped for want of memory: 462 s on 16 vCPUs (AMD EPYC).", "r²SCAN with spin–orbit coupling Fermi sheets at 295 K, with their orbits in a magnetic field, in our DFT code (24 atoms): 211 s on 16 vCPUs (AMD EPYC).", "PBEsol Fermi sheets at 295 K, for the sum over their triangles, in our DFT code (24 atoms): 189 s on 16 vCPUs (AMD EPYC).", "r²SCAN with spin–orbit coupling Fermi sheets at 295 K, for the sum over their triangles, in our DFT code, in which at least one calculation stopped for want of memory: 193 s on 16 vCPUs (AMD EPYC).", "r²SCAN with spin–orbit coupling Fermi sheets at 295 K, for the sum over their triangles, in our DFT code (24 atoms): 2,470 s on 32 vCPUs (Intel Xeon)."]}